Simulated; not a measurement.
{"formula": "Mn2PtZn", "space_group": "F-43m", "property": "relaxed structure and formation energy", "method": {"name": "r²SCAN", "program": "dft", "known_error": "On magnetic metals in our tests, it missed measured formation enthalpies by 0.08 eV per atom and volumes by 2% on average. Its competing phases and elements may have used any of our builds. Put on one zero, their energies agreed within 0.13 meV per atom in nine of ten, but about one magnetic run in fifty ended in another state."}, "notes": ["A learned potential took the relaxation's first steps, and DFT finished it. No distortion of lower symmetry was looked for, except any that an order of spins or orbitals brings, so the crystal may be unstable against one.", "The values with spin–orbit coupling rest on a further run, with no atom moved and the spins started along c. All the others leave it out.", "The hull is built from a list of measured and predicted phases of these elements, in the same method. Most of those were relaxed by a learned potential and then loosely by DFT, which in a few left the potential's cell as it was.", "In our tests the cohesive energies of 22 transition metals missed by 0.4 eV per atom on average, and a compound carries its elements' errors in proportion.", "The states at the Fermi level are averaged over about 0.1 eV.", "A label such as Mn1 counts that element's sites, in the structure's order.", "The formation energy is relative to antiferromagnetic δ-Mn (lower in r²SCAN than its usual form), fcc Pt and hcp Zn.", "Our list of phases has no other structure of this formula, so none was compared.", "r²SCAN can give a metal moments that are too large, or that the real one lacks, and can choose the wrong order.", "r²SCAN's large moments on Mn made several metals' volumes over 5% too large in our tests."], "structure": {"cell": {"a": 6.132}, "sites": [["Mn", "4a", 0, 0, 0], ["Mn", "4c", 0.25, 0.25, 0.25], ["Pt", "4b", 0.5, 0.5, 0.5], ["Zn", "4d", 0.75, 0.75, 0.75]], "relaxed_in": "r²SCAN", "before_relaxation": {"source": "a calculated one from the Alexandria database", "space_group": "F-43m", "cell": {"a": 6.105}, "sites": [["Mn", "4a", 0, 0, 0], ["Mn", "4c", 0.25, 0.25, 0.25], ["Pt", "4b", 0.5, 0.5, 0.5], ["Zn", "4d", 0.75, 0.75, 0.75]]}}, "values": {"formation_energy_eV_per_atom": -0.442, "energy_above_hull_meV_per_atom": 44, "cohesive_energy_eV_per_atom": 3.84, "band_gap_eV": 0.0, "states_at_fermi_level_per_eV_per_atom": 0.57, "unenhanced_sommerfeld_coefficient_mJ_per_K2_per_mol_of_atoms": 1.35, "density_g_per_cm3": 10.67, "volume_Å3_per_atom": 14.41, "magnetic_order": "ferrimagnetic", "kind_of_order_is_decided_in_this_method": true, "net_moment_μB_per_formula_unit": 0.24, "formation_energy_with_spin_orbit_eV_per_atom": -0.433, "band_gap_with_spin_orbit_eV": 0.0, "states_at_fermi_level_with_spin_orbit_per_eV_per_atom": 0.57, "dimensions_of_bonding": 3, "is_polar": false, "nearest_neighbours_Å": {"Mn–Mn": 2.66, "Mn–Pt": 2.66, "Mn–Zn": 2.66}, "neighbours": {"Mn1": "4 Mn at 2.66 Å, 4 Zn at 2.66 Å and 6 Pt at 3.07 Å", "Mn2": "4 Mn at 2.66 Å, 4 Pt at 2.66 Å and 6 Zn at 3.07 Å", "Pt": "10 Mn (4 at 2.66 and 6 at 3.07 Å) and 4 Zn at 2.66 Å", "Zn": "10 Mn (4 at 2.66 and 6 at 3.07 Å) and 4 Pt at 2.66 Å"}, "lowest_mixture_of_other_formulas": [{"formula": "Mn3Pt", "space_group": "I4/mmm", "share_of_atoms": 0.5, "formation_energy_eV_per_atom": -0.479, "structure_is_by_analogy": true}, {"formula": "MnPtZn2", "space_group": "Pmmn", "share_of_atoms": 0.5, "formation_energy_eV_per_atom": -0.493, "structure_is_from": "OQMD"}], "energy_above_that_mixture_meV_per_atom": 44}, "run_times": {"relaxation_and_ground_state": ["The learned potential PET-OMat, first guess at the structure, which DFT may not use (4 atoms): 12 s on 4 vCPUs (AMD EPYC).", "r²SCAN single point, 9 runs (spin-polarised): from 5 s (4 atoms, 6×6×6 k-mesh) to 33 s (16 atoms, 128 k-points, light settings) on 4 vCPUs (AMD EPYC), summing to 2.5 min.", "r²SCAN single point (8 atoms, 2,048 k-points, spin-polarised): 18 s on 16 vCPUs (AMD EPYC).", "r²SCAN relaxation (4 atoms, 9×9×9 k-mesh, spin-polarised, 5 steps): 12 s on 4 vCPUs (AMD EPYC).", "r²SCAN relaxation, 4 runs (spin-polarised): from 8 s (8 atoms, 392 k-points, 6 steps) to 16 s (8 atoms, 360 k-points, 7 steps) on 16 vCPUs (AMD EPYC), summing to 47 s.", "r²SCAN single point with band energies (4 atoms, 16×16×16 k-mesh, bands at 132 k-points, spin-polarised): 25 s on 4 vCPUs (AMD EPYC).", "r²SCAN single point with density of states (4 atoms, 13×13×13 k-mesh, spin-polarised): 17 s on 4 vCPUs (AMD EPYC).", "r²SCAN+SOC single point with density of states (4 atoms, 13×13×13 k-mesh): 26 s on 16 vCPUs (AMD EPYC).", "Together these used 39 vCPU-minutes."]}}